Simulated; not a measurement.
{"formula": "Ba5Sn2Sb6", "space_group": "Pbam", "property": "Mössbauer parameters", "of": {"nucleus": "119Sn"}, "method": {"name": "r²SCAN+rVV10", "program": "dft", "known_error": "In our tests its isomer shifts missed 27 measured ones by 0.12 mm/s on average, and its splittings were typically a quarter off, and too large for tin(II)."}, "notes": ["The parameters are for atoms at rest. Velocities are for the γ ray of 23.87 keV. The splitting has the sign of eQVzz, for the excited level's tabulated quadrupole moment Q of −132 mb (Stone, IAEA, INDC(NDS)-0833, 2021).", "The isomer shift is against CaSnO₃ or SnO₂, from the density at the nucleus by a straight line that is fitted to the measured shifts of 27 sites. How well it ranks similar crystals hasn't been tested.", "Spin–orbit coupling is left out, which can move the gradients at and beside Sn and Sb. In our tests it moved some heavy elements' by next to nothing, and Bi's in Bi₂Se₃ by over half."], "caution": "The crystal's structure or ground state is in some doubt; see the notes after the results.", "values": {"sites": {"Sn": {"isomer_shift_mm_per_s": 1.94, "quadrupole_splitting_mm_per_s": 0.39, "Vzz_1e21_V_per_m2": -4.5, "asymmetry": 0.59, "Vzz_axis": "at 40° to its shortest bond (to Sb)"}}}, "structure": {"cell": {"a": 13.806, "b": 15.577, "c": 4.654}, "sites": [["Ba", "2a", 0, 0, 0], ["Ba", "4g", 0.1231, 0.2428, 0], ["Ba", "4g", 0.1297, 0.5687, 0], ["Sn", "4h", 0.216, 0.8968, 0.5], ["Sb", "4g", 0.1342, 0.8067, 0], ["Sb", "4h", 0.078, 0.4014, 0.5], ["Sb", "4h", 0.1728, 0.0759, 0.5]], "relaxed_in": "r²SCAN+rVV10", "starting_structure": "a guess, made by putting other elements into another crystal's structure, and relaxing or resizing it with learned potentials"}, "ground_state": {"method": "r²SCAN+rVV10", "program": "dft", "energy_above_hull_meV_per_atom": 0, "magnetic_order": "none"}, "notes_on_the_results": {"notes": ["By Löwdin's projections, Sn's valence shell holds 1.37 s and 2.42 p electrons, of which the p orbital along the axis of Vzz holds 0.83 electrons, and the two across it 0.80 each on average. These counts move charge from anions to cations, so they compare only between sites with like neighbours, and to about 0.03 electron. In our tests an imbalance of under 0.2 electron followed the gradient poorly. In a few test crystals an s electron was worth about +3.6 mm/s of shift, and a p electron −0.4.", "The remaining notes are on the crystal's structure and ground state.", "In r²SCAN+rVV10, a gap as narrow as this crystal's is often half the real one, or less."]}, "run_times": {"this_property": ["r²SCAN+rVV10 single point with electric field gradients, 2 runs (26 atoms): 71 s (81 k-points) and 72 s (108 k-points) on 16 vCPUs (Intel Xeon).", "r²SCAN+rVV10 single point (26 atoms, 96 k-points): 50 s on 16 vCPUs (AMD EPYC).", "Together these used 51 vCPU-minutes."]}}